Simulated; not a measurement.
{"formula": "Nb4Mn3Ru", "space_group": "Pmmm", "property": "Bader charges", "method": {"name": "r²SCAN, with Bader's analysis of the density", "program": "our DFT code", "known_error": "In our tests on over 100 crystals, our DFT code's and VASP's mean charges of an element differed by 0.01 e in the median, and by about 0.3 e at most, in perchlorates, where our DFT code's match a calculation with all the electrons."}, "notes": ["Sites are numbered by element in the order of the structure's list, and are given only where an element's atoms differ by 0.05 e or more.", "A Bader charge is not an oxidation state: in a salt it's usually smaller, and in an alloy it also counts how the atoms share the space.", "Our own script averages the atoms' charges, and gives any maximum of the density on a bond between two like atoms of a non-metal or metalloid to those atoms.", "Electrons between the atoms, as in an electride, count as an atom's unless the density has a maximum there."], "values": {"mean_charges_e": {"Nb": 0.85, "Mn": -0.67, "Ru": -1.37}, "charges_of_unlike_sites_e": {"Nb1": 0.74, "Nb2": 0.98, "Nb3": 0.83, "Mn1": -0.76, "Mn2": -0.62}, "mean_basin_volumes_Å3": {"Nb": 14.0, "Mn": 14.2, "Ru": 18.6}}, "structure": {"cell": {"a": 3.079, "b": 4.374, "c": 8.685}, "sites": [["Nb", "1a", 0, 0, 0], ["Nb", "1c", 0, 0, 0.5], ["Nb", "2r", 0, 0.5, 0.2402], ["Mn", "1f", 0.5, 0.5, 0], ["Mn", "2s", 0.5, 0, 0.2502], ["Ru", "1h", 0.5, 0.5, 0.5]], "relaxed_in": "r²SCAN", "starting_structure": "a calculated one from the Alexandria database"}, "ground_state": {"method": "r²SCAN", "program": "our DFT code", "energy_above_hull_meV_per_atom": 84, "magnetic_order": "none"}, "run_times": {"this_property": ["Our DFT code, r²SCAN single point with Bader charges (8 atoms, 704 k-points): 41 s on 4 vCPUs (AMD EPYC)."]}}